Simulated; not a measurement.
{"material": "amorphous SiO₂/largely crystalline HfO₂ with an oxide layer of 75% La and 25% Zr", "family": "dipole layers between amorphous silica and largely crystalline hafnia", "design": {"dopant": "La", "codopant": "Zr", "share": 25}, "added_cations_1e14_per_cm2": {"La": 5.44, "Zr": 1.81}, "method": "Learned potentials made this structure. NEP89 quenched the two films, and PET-MAD relaxed them, and then, with every mass set to 25 u, melted the middle of the stack at 5000 K, held it at 3200 K for 4.5 ps, cooled it to 1400 K in 9 ps and then to 100 K, and relaxed it. r²SCAN at 500 eV (PAW, Γ point, dipole correction) then relaxed it for up to 12 steps, towards 0.12 eV/Å. Atoms tagged 0 stayed where the potentials put them, and those tagged 2 moved as one body. The undoped stacks' and crystalline oxides' values were calculated beforehand in the DFT code, with the same PAW files. A threshold shift is the vacuum step of a blank, which is the same stack with a layer of HfO₂, less this stack's.", "check_against_measurements": "This method missed its check: for six elements, differences between mean shifts were 0.32 V off, where 0.25 was allowed and predicting no change gives 0.44. That supports a large change's direction, and not its size. The other quantities are unchecked. No measured shift was compared for Zr.", "limits": "There is no silicon channel, gate metal or fixed charge, and the layer was put at the interface by hand. The potentials have no explicit long-range electrostatics. PET-MAD's energies favour large dipoles more than r²SCAN's do, so it probably exaggerates differences between layers. The slab's free faces can set its gap. The melt's height is fixed by an assumed volume for each oxide, which the added thickness mostly repeats.", "note": "This is one small glass. Its step scatters from glass to glass by 0.6 to 1.2 V, depending on the layer, so only the mean of many is a prediction. A state's shares are as the DFT code divides it among the atoms, and another division would give other shares.", "zero_of_the_shifts": "The blank only adds HfO₂ to HfO₂, which should shift nothing, yet its vacuum step lies 0.26 ± 0.05 V from that of the stack with no layer, for an unknown cause. So the zero of these shifts is unsure by about that much, and those from the blank were mostly more negative than the measured ones.", "threshold_shift_of_all_cells_V": {"mean": -0.582, "standard_error": 0.071, "cells": 128, "mean_from_the_stack_with_no_layer": -0.317}, "r2SCAN": {"vacuum_step_hafnia_less_silica_eV": -0.084, "slab_gap_eV": 3.983, "highest_filled_state_shares": {"Si": 0.0, "O": 0.95, "Hf": 0.04, "Zr": 0.0, "La": 0.01}, "lowest_empty_state_shares": {"Si": 0.06, "O": 0.33, "Hf": 0.0, "Zr": 0.0, "La": 0.6}, "threshold_shift_V": -1.782, "largest_force_left_eV_per_angstrom": 0.084, "dopants": {"La": {"effective_coordination_number": 4.61, "oxygen_bond_angstrom": 2.393, "share_of_its_oxygens_on_Si": 0.73, "share_of_its_oxygens_on_Hf": 0.36}, "Zr": {"effective_coordination_number": 5.01, "oxygen_bond_angstrom": 2.061, "share_of_its_oxygens_on_Si": 0.5, "share_of_its_oxygens_on_Hf": 0.5}}, "Si_O_Si_bridges": 38, "oxygens_on_one_Si": 20, "O_O_bonds": 0}, "structure_from_the_learned_potentials": {"cell_angstrom": [10.5, 10.5, 29.0], "elements": "Si O O O O Si O Si O O O O O O O O Si O O O O Si Si O Si Si Si Si O O O O O O O O O Si O O O Si Si O O O Si O Si Si Si Si O O Si O O O O O O O Si Si O O Si Si O Si O O O O O O O Hf O O O O O O Hf Hf Hf Hf Hf Hf Hf O O Hf Hf Hf Hf Hf Hf Hf Hf Hf Hf O O O O O Hf O O O Hf O O Hf O O O O O O O O O O O O O Hf O O Hf O O O O O Hf O O O O O O O O O O Zr O O O O La La La Zr O O O La La O La", "tags": "000001100110010111111111100010001000000110111110011101001001010011111110221112121112121112222121111112212212211121221112221222122211222211122112111111111111111111111", "positions_angstrom": [[9.438, 1.567, 7.175], [3.667, 6.087, 7.334], [10.252, 8.343, 5.554], [7.912, 2.169, 7.327], [0.241, 3.894, 8.456], [6.728, 4.284, 12.297], [5.32, 0.813, 16.274], [0.986, 3.529, 7.082], [6.335, 0.138, 7.089], [5.498, 8.194, 11.465], [5.952, 0.415, 11.504], [3.45, 8.221, 8.857], [4.907, 9.695, 5.197], [1.188, 2.169, 10.593], [9.073, 8.654, 8.053], [0.813, 3.251, 13.779], [2.708, 0.243, 13.507], [6.825, 2.949, 11.287], [1.526, 5.741, 9.894], [4.256, 2.478, 10.892], [5.339, 4.33, 13.125], [6.333, 7.037, 10.625], [8.603, 9.836, 16.919], [7.95, 3.977, 13.327], [0.028, 5.175, 9.472], [6.342, 1.71, 7.444], [2.511, 9.424, 8.267], [1.383, 8.343, 5.758], [9.113, 0.689, 13.201], [2.467, 2.821, 7.205], [5.47, 8.047, 7.137], [5.261, 2.635, 6.628], [8.802, 2.755, 16.409], [9.355, 0.16, 6.394], [1.267, 4.969, 6.408], [10.402, 2.577, 6.319], [9.43, 6.233, 8.794], [3.481, 10.419, 5.609], [10.253, 1.352, 8.568], [1.778, 10.23, 9.464], [5.352, 6.578, 9.384], [2.72, 5.62, 6.088], [6.347, 8.288, 15.143], [9.955, 4.597, 10.864], [6.011, 1.733, 9.061], [6.739, 5.692, 11.44], [2.106, 2.868, 14.72], [7.583, 8.795, 5.809], [6.082, 9.27, 6.274], [5.711, 1.867, 10.66], [5.37, 9.597, 12.317], [9.113, 7.706, 9.347], [2.229, 6.995, 5.324], [10.077, 0.176, 10.926], [9.071, 9.065, 6.465], [2.196, 9.582, 5.039], [2.321, 5.922, 12.628], [1.453, 8.596, 7.363], [3.56, 4.339, 5.421], [7.649, 7.763, 10.062], [3.37, 10.364, 7.249], [10.309, 8.066, 10.328], [4.518, 7.212, 8.146], [3.714, 2.834, 6.108], [7.804, 0.515, 17.716], [1.132, 6.152, 14.994], [10.255, 10.248, 12.542], [2.497, 5.798, 14.243], [3.762, 9.944, 12.51], [0.61, 0.865, 9.856], [9.51, 0.04, 15.779], [3.457, 1.497, 5.178], [0.227, 9.834, 21.935], [3.731, 2.06, 22.143], [3.042, 4.242, 14.574], [0.199, 1.056, 18.298], [7.072, 3.049, 18.464], [7.23, 0.588, 23.524], [5.421, 3.479, 20.362], [7.226, 9.834, 21.936], [3.697, 3.365, 18.296], [5.488, 5.977, 20.194], [1.92, 3.421, 20.21], [5.478, 6.995, 23.954], [7.138, 4.629, 19.829], [3.729, 0.586, 23.522], [8.998, 2.242, 18.495], [7.224, 10.043, 19.809], [2.22, 7.403, 18.652], [1.978, 8.425, 22.419], [8.979, 3.178, 22.439], [8.977, 4.552, 23.908], [1.98, 1.738, 23.959], [8.838, 7.175, 18.428], [5.478, 8.425, 22.419], [0.118, 10.121, 19.808], [1.871, 2.242, 18.465], [5.294, 2.233, 17.743], [5.542, 7.354, 18.742], [3.8, 4.74, 19.845], [3.755, 10.278, 19.863], [7.228, 5.844, 23.534], [3.728, 5.845, 23.533], [1.755, 2.61, 16.249], [8.978, 6.994, 23.954], [5.477, 9.799, 23.886], [5.544, 0.721, 19.441], [1.976, 4.552, 23.908], [5.479, 3.176, 22.44], [1.997, 8.557, 16.978], [5.608, 3.61, 16.18], [3.37, 0.824, 17.957], [0.228, 5.844, 23.532], [7.218, 8.576, 18.397], [3.726, 4.584, 21.954], [0.229, 0.588, 23.522], [8.988, 3.401, 20.245], [9.254, 6.663, 16.486], [9.724, 9.046, 17.827], [0.227, 4.586, 21.953], [5.478, 4.553, 23.908], [7.229, 4.586, 21.953], [1.854, 8.727, 20.146], [0.228, 2.063, 22.144], [8.981, 9.797, 23.887], [1.977, 6.994, 23.952], [3.953, 8.828, 18.481], [3.728, 7.308, 22.137], [0.227, 7.308, 22.136], [8.978, 8.423, 22.419], [0.161, 3.7, 18.24], [8.883, 0.738, 20.028], [1.98, 3.177, 22.439], [8.979, 1.737, 23.961], [7.228, 7.307, 22.136], [7.23, 2.062, 22.145], [0.393, 6.54, 18.469], [6.523, 6.718, 14.816], [0.293, 4.947, 19.885], [5.481, 1.737, 23.961], [1.979, 9.799, 23.887], [2.115, 5.92, 20.151], [9.067, 8.662, 20.264], [3.724, 9.833, 21.934], [8.929, 5.851, 19.959], [5.189, 8.42, 16.271], [2.616, 9.885, 14.857], [3.054, 1.792, 13.881], [5.545, 8.73, 20.347], [5.254, 5.113, 14.968], [7.065, 6.018, 18.226], [1.972, 0.765, 20.03], [1.292, 0.347, 12.748], [6.032, 9.291, 13.796], [10.079, 4.613, 16.017], [7.654, 1.415, 15.095], [0.3, 8.386, 15.479], [3.769, 9.828, 16.575], [7.656, 9.014, 15.807], [3.85, 6.222, 18.25], [3.798, 6.544, 14.795], [2.567, 3.827, 11.377], [9.612, 2.802, 12.091], [10.47, 8.72, 12.995], [1.694, 7.709, 11.237]]}, "structure_after_r2SCAN": {"cell_angstrom": [10.5, 10.5, 29.0], "elements": "Si O O O O Si O Si O O O O O O O O Si O O O O Si Si O Si Si Si Si O O O O O O O O O Si O O O Si Si O O O Si O Si Si Si Si O O Si O O O O O O O Si Si O O Si Si O Si O O O O O O O Hf O O O O O O Hf Hf Hf Hf Hf Hf Hf O O Hf Hf Hf Hf Hf Hf Hf Hf Hf Hf O O O O O Hf O O O Hf O O Hf O O O O O O O O O O O O O Hf O O Hf O O O O O Hf O O O O O O O O O O Zr O O O O La La La Zr O O O La La O La", "tags": "000001100110010111111111100010001000000110111110011101001001010011111110221112121112121112222121111112212212211121221112221222122211222211122112111111111111111111111", "positions_angstrom": [[9.438, 1.567, 7.175], [3.667, 6.087, 7.334], [10.252, 8.343, 5.554], [7.912, 2.169, 7.327], [0.241, 3.894, 8.456], [6.646, 4.318, 12.234], [5.109, 0.829, 16.065], [0.986, 3.529, 7.082], [6.335, 0.138, 7.089], [5.428, 8.226, 11.366], [5.855, 0.456, 11.45], [3.45, 8.221, 8.857], [4.907, 9.695, 5.197], [1.163, 2.161, 10.583], [9.073, 8.654, 8.053], [0.739, 3.306, 13.522], [2.563, 0.257, 13.32], [6.743, 2.995, 11.214], [1.516, 5.771, 9.861], [4.184, 2.498, 10.796], [5.221, 4.384, 12.991], [6.313, 7.066, 10.591], [8.438, 9.981, 16.634], [7.829, 3.953, 13.29], [0.031, 5.188, 9.462], [6.342, 1.71, 7.444], [2.511, 9.424, 8.267], [1.383, 8.343, 5.758], [8.872, 0.708, 12.986], [2.467, 2.821, 7.205], [5.47, 8.047, 7.137], [5.261, 2.635, 6.628], [8.555, 2.861, 16.194], [9.355, 0.16, 6.394], [1.267, 4.969, 6.408], [10.402, 2.577, 6.319], [9.43, 6.233, 8.794], [3.481, 10.419, 5.609], [10.253, 1.352, 8.568], [1.782, 10.232, 9.46], [5.354, 6.553, 9.356], [2.72, 5.62, 6.088], [6.2, 8.327, 14.991], [9.934, 4.631, 10.844], [5.995, 1.73, 9.037], [6.737, 5.737, 11.413], [1.972, 2.886, 14.515], [7.583, 8.795, 5.809], [6.082, 9.27, 6.274], [5.639, 1.898, 10.61], [5.223, 9.631, 12.192], [9.095, 7.703, 9.338], [2.229, 6.995, 5.324], [9.993, 0.175, 10.818], [9.071, 9.065, 6.465], [2.196, 9.582, 5.039], [2.369, 6.02, 12.556], [1.453, 8.596, 7.363], [3.56, 4.339, 5.421], [7.629, 7.791, 10.035], [3.37, 10.364, 7.249], [10.291, 8.101, 10.292], [4.518, 7.212, 8.146], [3.714, 2.834, 6.108], [7.573, 0.589, 17.449], [1.02, 6.189, 14.827], [10.059, 10.256, 12.438], [2.427, 5.83, 14.172], [3.595, 9.972, 12.271], [0.605, 0.859, 9.844], [9.318, 0.196, 15.512], [3.457, 1.497, 5.178], [-0.033, 9.922, 21.657], [3.471, 2.148, 21.865], [2.928, 4.243, 14.408], [-0.053, 1.126, 18.045], [6.825, 3.091, 18.252], [6.97, 0.675, 23.246], [5.145, 3.543, 20.078], [6.966, 9.921, 21.659], [3.459, 3.426, 18.003], [5.236, 6.044, 19.905], [1.673, 3.505, 19.929], [5.218, 7.082, 23.677], [6.872, 4.707, 19.548], [3.469, 0.674, 23.244], [8.76, 2.327, 18.251], [6.982, 10.099, 19.552], [1.962, 7.465, 18.406], [1.718, 8.513, 22.141], [8.718, 3.266, 22.161], [8.716, 4.64, 23.63], [1.719, 1.825, 23.681], [8.563, 7.236, 18.126], [5.218, 8.512, 22.141], [-0.143, 10.197, 19.55], [1.628, 2.296, 18.212], [5.048, 2.247, 17.558], [5.284, 7.428, 18.456], [3.536, 4.811, 19.564], [3.489, 10.336, 19.611], [6.967, 5.932, 23.256], [3.467, 5.932, 23.255], [1.525, 2.622, 16.009], [8.717, 7.081, 23.676], [5.216, 9.886, 23.608], [5.293, 0.781, 19.178], [1.716, 4.64, 23.63], [5.219, 3.264, 22.162], [1.761, 8.64, 16.746], [5.53, 3.533, 15.921], [3.132, 0.87, 17.704], [-0.032, 5.931, 23.254], [6.967, 8.617, 18.181], [3.466, 4.672, 21.676], [-0.031, 0.675, 23.244], [8.759, 3.498, 19.975], [9.034, 6.673, 16.212], [9.482, 9.119, 17.558], [-0.033, 4.673, 21.675], [5.218, 4.64, 23.63], [6.968, 4.674, 21.675], [1.604, 8.814, 19.881], [-0.032, 2.15, 21.866], [8.721, 9.885, 23.609], [1.717, 7.081, 23.675], [3.697, 8.873, 18.243], [3.468, 7.396, 21.86], [-0.033, 7.395, 21.858], [8.718, 8.511, 22.142], [-0.069, 3.768, 17.971], [8.628, 0.816, 19.768], [1.72, 3.264, 22.161], [8.719, 1.824, 23.683], [6.968, 7.395, 21.858], [6.97, 2.15, 21.867], [0.136, 6.619, 18.202], [6.409, 6.776, 14.598], [0.033, 5.03, 19.613], [5.221, 1.825, 23.684], [1.719, 9.887, 23.61], [1.855, 6.001, 19.901], [8.817, 8.748, 19.993], [3.463, 9.92, 21.656], [8.652, 5.932, 19.655], [5.067, 8.424, 16.15], [2.534, 9.843, 14.623], [2.935, 1.804, 13.692], [5.278, 8.81, 20.078], [5.19, 5.147, 14.861], [6.786, 6.064, 17.902], [1.726, 0.85, 19.774], [1.091, 0.366, 12.69], [5.808, 9.35, 13.692], [9.899, 4.636, 15.748], [7.326, 1.58, 14.893], [0.048, 8.388, 15.298], [3.596, 9.847, 16.369], [7.533, 9.038, 15.598], [3.579, 6.277, 17.986], [3.707, 6.528, 14.82], [2.531, 3.857, 11.38], [9.503, 2.772, 11.937], [10.277, 8.738, 12.893], [1.671, 7.761, 11.208]]}, "run_times": ["melt and quench of 2 cells with the learned potential PET-MAD, 64 runs (165 atoms): 2,070 to 5,464 s each on 4 vCPUs (AMD EPYC, Intel Xeon).", "r²SCAN relaxation, 128 runs (165 atoms): 116 to 907 s each on 16 vCPUs (AMD EPYC, Intel Xeon).", "HSE06 single point, 4 runs (165 atoms): 551 to 879 s each on 16 vCPUs (AMD EPYC, Intel Xeon)."]}